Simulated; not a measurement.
{"formula": "TiSn7O16", "space_group": "Immm", "property": "point defect", "of": {"defect": "O vacancy", "site": ["O", "8l", 0, 0.1904, 0.1189]}, "method": {"name": "r²SCAN supercell at one k-point, searched from several starting structures in PBEsol, corrected for its size, and set against HSE06's band edges", "program": "VASP 6.6.1, with our DFT code for the band edges and the permittivity, and pydefect 0.10.1 for the correction", "known_error": "Seven anion vacancies' levels were 0.6 eV from measured ones on average; formation energies were 0.5 eV off for Schottky and Frenkel pairs, nearly all in halides, and a like calculation of neutral oxygen vacancies was 0.8 eV off."}, "notes": ["Charges from +2 to 0 were calculated, in a supercell of 96 atoms whose images lie 9.5 Å apart. There, at one mean-value k-point, away from Γ, VASP relaxed eight defect structures with PBEsol, and then, with r²SCAN, the best at each charge that the defect held. A relaxation stops, often at its first step in the second functional, once it is predicted to gain under 4 meV more in the first or 8 meV in the second, and that gain is counted. One that runs out of steps may have up to 50 meV left. The size correction (after Kumagai and Oba) uses a static permittivity of 13.3 to 18.1 by axis. Of three sites it is on the one that is lowest at a charge of +2, by 0.43 and 0.47 eV in PBEsol. Its other charges were started only there, and on another site its levels may differ. Of the five sites that O has, only three were calculated.", "In such a compound of Ti, HSE06's gap may be too wide as well as too narrow, and the levels' depths err with it. The edges' error also passes into the formation energies of charged states, and of those with a shallow or localised carrier.", "The remaining notes are on the crystal's structure and ground state.", "The gap in r²SCAN is typically 20 to 30% too narrow, by our tests."], "caution": "Some of these results are doubtful; see the notes after them.", "values": {"host_band_gap_eV": 3.39, "stable_charges": null, "transition_levels": [{"charges": "+2/+1", "above_valence_band_eV": null, "below_conduction_band_eV": null}, {"charges": "+1/0", "above_valence_band_eV": null, "below_conduction_band_eV": null}], "formation_energy_with_fermi_level_at_valence_band_top_eV": {"+2": -3.27, "+1": null, "0": 1.74}, "formation_energy_with_fermi_level_in_mid_gap_eV": null, "growth_for_these_energies": {"favours_the_defect": "most", "chemical_potentials_from_elements_at_0_K_eV": {"O": -2.8}, "in_equilibrium_with": ["the phases into which the crystal would decompose, in its place", "elemental Sn", "solid TiO₂ from the Materials Project"]}, "opposite_growth": {"chemical_potentials_from_elements_at_0_K_eV": {"O": -1.1}, "in_equilibrium_with": ["the phases into which the crystal would decompose, in its place", "O₂ gas at 1000 K and 1 bar"], "adds_to_formation_energy_eV": 1.7}, "unpaired_electrons": {"+2": 0, "+1": 1, "0": 0}}, "structure": {"cell": {"a": 6.7, "b": 6.708, "c": 12.692}, "sites": [["Ti", "2a", 0, 0, 0], ["Sn", "2c", 0.5, 0.5, 0], ["Sn", "4i", 0, 0, 0.2474], ["Sn", "4j", 0.5, 0, 0.1236], ["Sn", "4j", 0.5, 0, 0.3757], ["O", "4e", 0.2988, 0, 0], ["O", "4f", 0.1955, 0.5, 0], ["O", "8l", 0, 0.1904, 0.1189], ["O", "8l", 0, 0.1944, 0.374], ["O", "8m", 0.3058, 0, 0.2499]], "relaxed_in": "r²SCAN", "starting_structure": "an ordered model of a disordered alloy, made by putting other elements into a structure from the Materials Project or the Crystallography Open Database and relaxing it with the learned potential PET-OMat"}, "ground_state": {"method": "r²SCAN", "program": "our DFT code", "energy_above_hull_meV_per_atom": 15, "magnetic_order": "none"}, "notes_on_the_results": {"notes": ["Aligned by the mean electrostatic potential, HSE06's valence-band top lies 0.86 eV below r²SCAN's, and its conduction-band bottom 0.18 eV above r²SCAN's, whose gap is 2.35 eV with the supercell's settings. These values leave out spin–orbit coupling, which hardly changes the ground state's gap. Unless it is said below, a deep level stays put while those edges move, so its depth changes by that edge's shift.", "The charges' crossing (+2/0) lies 2.50 eV above the valence-band top.", "At a charge of +2, its nearest Ti (at first 1.98 Å away) moves about 0.3 Å outwards, and its 2 nearest Sn (at first 2.07 Å away) move about 0.2 Å outwards. At a charge of 0, its nearest Ti (at first 1.98 Å away) moves about 0.25 Å outwards, and its 2 nearest Sn (at first 2.07 Å away) move about 0.25 Å inwards. At a charge of +1 the defect has the localised electron. 27% of its orbital is on one Sn, with 27% in all on four O and 6% on another Sn nearby. The first Sn's 5 bonds to O, of 1.98 to 2.04 Å, lengthen by between 0.03 and 0.09 Å. The Sn moves 0.26 Å relative to those neighbours.", "These energies put the crystal 15 meV per atom above its competing phases of other formulas, which is within the functional's error, so it is taken as level with them, which narrows the chemical potentials' range or fixes them.", "The following capture's numbers are only for information, and aren't settled, since the energy of one of its two charges isn't. At a charge of +1 the defect can capture a hole from the valence-band top, which frees 2.30 eV. The atoms then move, by 3.9 amu^½ Å in mass-weighted distance, and give 1.10 eV to phonons, so the emission peaks at 1.19 eV. Of that relaxation, 0.28 eV is the correction for the cell's size, mostly for the ions' polarisation beyond it. The motion and its forces are only those within the cell. By the forces that set off that motion, the phonons' mean energy is 49 meV, and so the Huang–Rhys factor is 23. That makes the band 0.55 eV wide at half its height in the cold, and 0.64 eV at 300 K. The two states' parabolas cross 0.32 eV up, which is the classical barrier to capture without light. Any error in HSE06's gap passes into these energies.", "No run was made at a negative charge, since the search stops where PBEsol shows no level of the defect's own for more electrons, so such a state isn't ruled out.", "At a charge of +1 the electron is loosely trapped. In our tests such ones came out up to 1.1 eV deeper than in HSE06, so that charge's energy and levels aren't settled. That charge may be the lowest in mid-gap, so the energy there isn't settled.", "These numbers aren't settled, and are only for information. The charges that came out stable are +2, +1 and 0. With the Fermi level at the valence-band top, the formation energy came out at −0.97 eV at a charge of +1. A localised carrier's energy is from an orbital of the distorted cell without it, and moves with its band edge from r²SCAN to HSE06. Counted from the valence-band top, the runs put the level (+2/+1) at 2.30 eV and the level (+1/0) at 2.71 eV. In mid-gap the formation energy came out at 0.12 eV.", "O₂ is taken as no richer than at 1000 K and 1 bar, and all else is at 0 K. With the Fermi level less than 1.63 eV above the valence-band top its energy is below zero, so it would form until it had pushed the Fermi level back."]}, "run_times": {"this_property": ["Our DFT code, r²SCAN single point (24 atoms, 32 k-points): 19 s on 4 vCPUs (Intel Xeon).", "Our DFT code, HSE06 single point (24 atoms, 32 k-points): 62 s on 16 vCPUs (AMD EPYC).", "Our DFT code, r²SCAN single point with band energies (24 atoms, 75 k-points, bands at 4 k-points): 23 s on 4 vCPUs (Intel Xeon).", "Our DFT code, r²SCAN DFPT Γ-point phonons, permittivity and Born charges with their ground state (24 atoms, 72 k-points, further k-points of its own for the field's response): 95 s on 16 vCPUs (AMD EPYC).", "pydefect, finite-size charge corrections, 13 runs: 2 to 8 s each on 4 vCPUs (AMD EPYC), summing to 44 s.", "Its runs, timed or not, include those on the perfect crystal, and any on an element, but not those behind its hull of competing phases."]}}